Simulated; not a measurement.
{"series": "2.48 guests per nm² at the asymmetric 82° boundary (-1 3 -2)/(-1 0 1) of TiSi2 (C54)", "what_changes": "the guest", "about": "These values are gathered from the members' own records, and the series may have further members that aren't given here. A pair of members is compared in the methods that have both. The methods disagree on it if two put it in opposite orders, each by more than any stated margin, and it's otherwise too close to tell if one is within that margin. Signs are counted likewise. A percentage is null where the mean size is within the margin. Agreement between methods doesn't show that they're right.", "quantities": [{"quantity": "the added specific resistance at 300 K, in fΩ m²", "methods_and_checks": ["Plane-wave DFT, of one flat boundary in a small repeat, which r²SCAN relaxed from learned potentials' proposals. Clean, it has about 2.0 fΩ m² in r²SCAN. A resistance is from the Landauer transmission, and leaves out the perfect crystals' ballistic one. We found no usable measurement of what a known amount of an impurity adds to a boundary's resistance. On elemental metals' clean boundaries this method missed its lab check, as in earlier studies, since real polycrystals resisted up to several times as much. These energies haven't been compared with measurements."], "members": [{"member": "Si in place of Ti", "note": "The added resistance includes any change of the host's own form, which wasn't told apart from the guests' effect.", "r²SCAN": 0.22, "PBEsol": 0.24, "LAK": 0.22}, {"member": "Ti in place of Si", "note": "The added resistance includes any change of the host's own form, which wasn't told apart from the guests' effect.", "r²SCAN": -0.08, "PBEsol": -0.07, "LAK": -0.071}], "agreement": {"margin": 0.03, "all methods": {"on_each_member's_sign": {"agree": 2, "disagree": 0}, "on_each_pair's_order": {"agree": 1, "disagree": 0}}, "PBEsol against r²SCAN": {"on_each_member's_sign": {"agree": 2, "disagree": 0}, "on_each_pair's_order": {"agree": 1, "disagree": 0}, "mean_difference": 0.015, "mean_absolute_difference_as_percent_of_the_mean_size": 10.0, "mean_absolute_difference_in_changes_between_members_as_percent_of_their_mean_size": 3.3}, "LAK against r²SCAN": {"on_each_member's_sign": {"agree": 2, "disagree": 0}, "on_each_pair's_order": {"agree": 1, "disagree": 0}, "mean_difference": 0.0045, "mean_absolute_difference_as_percent_of_the_mean_size": 3.0, "mean_absolute_difference_in_changes_between_members_as_percent_of_their_mean_size": 3.0}}}, {"quantity": "the segregation energy from the bulk, in eV for each guest, which favours the boundary if negative", "methods_and_checks": ["Plane-wave DFT, of one flat boundary in a small repeat, which r²SCAN relaxed from learned potentials' proposals. Clean, it has about 2.0 fΩ m² in r²SCAN. A resistance is from the Landauer transmission, and leaves out the perfect crystals' ballistic one. We found no usable measurement of what a known amount of an impurity adds to a boundary's resistance. On elemental metals' clean boundaries this method missed its lab check, as in earlier studies, since real polycrystals resisted up to several times as much. These energies haven't been compared with measurements."], "members": [{"member": "Si in place of Ti", "note": "The added resistance includes any change of the host's own form, which wasn't told apart from the guests' effect.", "r²SCAN": -2.3, "PBEsol": -1.86, "RPBE": -2.0}, {"member": "Ti in place of Si", "note": "The added resistance includes any change of the host's own form, which wasn't told apart from the guests' effect.", "r²SCAN": -1.84, "PBEsol": -1.76, "RPBE": -1.66}], "agreement": {"margin": 0.1, "all methods": {"on_each_member's_sign": {"agree": 2, "disagree": 0}, "on_each_pair's_order": {"agree": 0, "disagree": 0, "too_close_to_tell": 1}}, "PBEsol against r²SCAN": {"on_each_member's_sign": {"agree": 2, "disagree": 0}, "on_each_pair's_order": {"agree": 0, "disagree": 0, "too_close_to_tell": 1}, "mean_difference": 0.26, "mean_absolute_difference_as_percent_of_the_mean_size": 12.6, "mean_absolute_difference_in_changes_between_members_as_percent_of_their_mean_size": 78.3}, "RPBE against r²SCAN": {"on_each_member's_sign": {"agree": 2, "disagree": 0}, "on_each_pair's_order": {"agree": 1, "disagree": 0}, "mean_difference": 0.24, "mean_absolute_difference_as_percent_of_the_mean_size": 11.6, "mean_absolute_difference_in_changes_between_members_as_percent_of_their_mean_size": 26.1}}}]}